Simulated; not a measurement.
{"formula": "La2CoO4", "space_group": "I4/mmm", "property": "dielectric response", "method": {"name": "r²SCAN+U (U = 2.3 eV on Co) finite displacements for the vibrations and the Born charges, by forces and Berry phases, and HSE06 perturbation theory for the electronic permittivity, at 0 K, in its magnetic order and averaged over that order's domains", "program": "dft", "known_error": "In our tests of this method on magnetic insulators in which HSE06 gave a value, most of them with a U, the electronic permittivity was typically 5% from the measured one (12 crystals, whose mean errors reached 10%), and the static one typically 7% (15, many measured at room temperature, whose mean errors reached 21%)."}, "notes": ["Perturbation theory here doesn't take r²SCAN with spin, so the electronic permittivity is HSE06's, on the same structure.", "The indices and the reflectance, at normal incidence, hold well below the gap and above the vibrations, and the polarisability is by Clausius and Mossotti's relation. A single permittivity is a mean over directions, and the single index and the reflectance follow from the mean electronic permittivity. The principal indices are listed lowest first, and the birefringence is their spread.", "Tensors have x along a and y in the plane of a and b, and a Born tensor is that of the atom at its site's listed position, with a row for each direction of the field. An element's sites are numbered in the structure's order.", "The listed frequencies are harmonic, at Γ and transverse, with each degenerate set given once. Stability away from Γ wasn't calculated.", "The remaining notes are on the crystal's structure and ground state.", "A real form can lie above another if it is made at high pressure or temperature. DFT can also misrank two forms, as r²SCAN puts rutile above anatase, and hcp Co above bcc.", "In our tests on oxides, the gap in r²SCAN with a U missed measured ones by 0.5 eV on average, and was about as often too wide as too narrow.", "r²SCAN+U can choose the wrong magnetic order, or give one to a crystal that really has none."], "caution": "Some of these results are doubtful; see the notes after them.", "structure": {"cell": {"a": 3.885, "c": 12.712}, "sites": [["La", "4e", 0, 0, 0.3623], ["Co", "2a", 0, 0, 0], ["O", "4c", 0, 0.5, 0], ["O", "4e", 0, 0, 0.1811]], "relaxed_in": "r²SCAN+U (U = 2.3 eV on Co)", "starting_structure": "a calculated one from the Materials Project"}, "values": {"static_permittivity": 53.0, "electronic_permittivity": 4.69, "ionic_permittivity": 48.3, "refractive_index": 2.17, "principal_refractive_indices": [2.14, 2.14, 2.219], "birefringence": 0.079, "reflectance_below_the_gap": 0.136, "electronic_polarisability_Å3_per_formula_unit": 12.6, "static_permittivity_tensor": [[66.7, 0, 0], [0, 66.7, 0], [0, 0, 25.5]], "electronic_permittivity_tensor": [[4.58, 0, 0], [0, 4.58, 0], [0, 0, 4.92]], "born_charges_e": [{"site": "La", "mean": 4.2, "tensor": [[3.84, 0, 0], [0, 3.84, 0], [0, 0, 4.92]]}, {"site": "Co", "mean": 1.93, "tensor": [[2.18, 0, 0], [0, 2.18, 0], [0, 0, 1.43]]}, {"site": "O1", "mean": -2.54, "tensor": [[-2.7, 0, 0], [0, -2.64, 0], [0, 0, -2.28]]}, {"site": "O2", "mean": -2.63, "tensor": [[-2.26, 0, 0], [0, -2.26, 0], [0, 0, -3.36]]}], "infrared_active_frequencies_cm-1": [83, 158, 185, 235, 294, 495, 674], "permittivity_that_each_adds": [38.0, 0.19, 0.29, 6.45, 2.91, 0.23, 0.23], "other_optical_frequencies_cm-1": [43, 217, 234, 235, 431], "highest_polar_longitudinal_frequency_cm-1": 713}, "ground_state": {"method": "r²SCAN+U", "program": "dft", "energy_above_hull_meV_per_atom": 26, "magnetic_order": "antiferromagnetic"}, "notes_on_the_results": {"notes": ["Of the 48.3 that the ions add to the mean permittivity, 38.0 comes from the vibration at 83 cm⁻¹ (kinetic energy 76% O and 18% La) and 6.45 from that at 235 cm⁻¹ (84% O). The polar vibrations' mean frequency, weighted by what each adds and taken over inverse squares, is 92 cm⁻¹.", "The lowest optical vibration's kinetic energy is 90% La, and the highest one's 87% O and 13% Co.", "Where the gap without exact exchange is narrow or closed, as it is here, HSE06's electronic permittivity can be far off.", "Whether it has a gap depends on its magnetic state, since it is a metal in at least one other that was tried.", "The structure's symmetry forbids piezoelectricity.", "For comparison, the crystal was relaxed again and calculated wholly in PBEsol, with a U of 3.32 eV on Co. Its volume there is 2.5% smaller. Its gap on the k-mesh is then 0.95 eV. That gives a mean electronic permittivity of 5.80 and a static one of 64.6, with the lowest vibration at 35 cm⁻¹. That relaxation, and any run in PBEsol with phonons or Berry phases, count in this record's times, but not in its values.", "The remaining notes are on the crystal's structure and ground state.", "Another structure of this formula, one from the Materials Project in space group Cmce, lies 13 meV per atom below the crystal."]}, "run_times": {"this_property": ["r²SCAN+U finite-difference Γ-point phonons with their ground state (14 atoms, 96 k-points, spin-polarised): 4.2 min on 16 vCPUs (Intel Xeon).", "r²SCAN+U single point with Berry-phase polarisation, 11 runs (14 atoms, 6×6×6 k-mesh, spin-polarised): 8 to 86 s each on 16 vCPUs, summing to 6.2 min.", "HSE06 single point (14 atoms, 36 k-points, spin-polarised): 1.8 min on 16 vCPUs (AMD EPYC).", "HSE06 DFPT permittivity and Born charges with their ground state (14 atoms, 36 k-points, further k-points of its own for the field's response, spin-polarised): 2.7 min on 32 vCPUs (AMD EPYC).", "PBEsol+U single point, 5 runs (14 atoms, spin-polarised): from 8 s (36 k-points, light settings) to 23 s (200 k-points) on 4 vCPUs (AMD EPYC), summing to 63 s.", "PBEsol+U search for the lowest filling of the orbitals, 2 runs (14 atoms, 3×3×3 k-mesh, spin-polarised, light settings): 7 to 26 s each on 4 vCPUs (AMD EPYC).", "PBEsol+U relaxation (14 atoms, 75 k-points, spin-polarised, 6 steps): 11 s on 16 vCPUs (AMD EPYC).", "PBEsol+U single point with band energies (14 atoms, 200 k-points, bands at 133 k-points, spin-polarised): 20 s on 16 vCPUs (AMD EPYC).", "PBEsol+U single point with band energies (14 atoms, 200 k-points, bands at 21 k-points, spin-polarised): 29 s on 4 vCPUs (AMD EPYC).", "PBEsol+U DFPT Γ-point phonons, permittivity and Born charges with their ground state (14 atoms, 120 k-points, 480-point k-mesh for the field's response in a reduced basis, spin-polarised): 5.8 min on 16 vCPUs (AMD EPYC).", "Together these used 6.5 vCPU-hours."]}}